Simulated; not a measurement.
{"formula": "ZrPd4As2", "space_group": "P4_2/mnm", "property": "electric field gradients and quadrupole couplings", "method": {"name": "r²SCAN", "program": "dft", "known_error": "In our tests on 74 crystals, 83 quadrupole couplings of various elements lay typically 10% from the measured ones, and within 25% four times in five, though small ones can be far off."}, "notes": ["The gradients are for atoms at rest. Vzz is the tensor's principal value of largest size. A coupling is the size of eQVzz/h, for the isotope's tabulated quadrupole moment Q (Stone, IAEA, INDC(NDS)-0833, 2021)."], "caution": "Some of these results are doubtful; see the notes after them.", "structure": {"cell": {"a": 7.55, "c": 4.061}, "sites": [["Zr", "2a", 0, 0, 0], ["Pd", "8i", 0.1736, 0.5742, 0], ["As", "4f", 0.2657, 0.2657, 0]], "relaxed_in": "r²SCAN", "starting_structure": "a guess, made by putting other elements into another crystal's structure, and relaxing or resizing it with learned potentials"}, "values": {"sites": {"Zr": {"Vzz_1e21_V_per_m2": -10.2, "asymmetry": 0.37, "isotope": "91Zr", "quadrupole_coupling_size_MHz": 43.4, "highest_NQR_line_MHz": 12.7}, "Pd": {"Vzz_1e21_V_per_m2": null}, "As": {"Vzz_1e21_V_per_m2": -5.88, "asymmetry": 0.14, "Vzz_axis": "at right angles to c", "isotope": "75As", "quadrupole_coupling_size_MHz": 44.2, "highest_NQR_line_MHz": 22.2}}}, "ground_state": {"method": "r²SCAN", "program": "dft", "energy_above_hull_meV_per_atom": 112, "magnetic_order": "none"}, "notes_on_the_results": {"notes": ["In 10²¹ V/m², Vzz comes out as −3.45 (asymmetry 0.80) at Pd. That isn't given as a value, since it's what is left of large parts that cancel, on which our codes have disagreed.", "Among the atoms of As, Vzz lies along 2 different directions.", "By Löwdin's projections, As's p orbital along the axis of Vzz holds 1.30 electrons, and the two across it 1.20 each on average. These counts move charge from anions to cations, so they compare only between sites with like neighbours, and to about 0.03 electron. In our tests an imbalance of under 0.2 electron followed the gradient poorly.", "At Zr, a coarser mesh of k-points may change the gradient by up to a quarter, or by 0.04 × 10²¹ V/m² where it is small."]}, "run_times": {"this_property": ["r²SCAN single point with electric field gradients (14 atoms, 784 k-points): 20 s on 16 vCPUs (Intel Xeon).", "r²SCAN single point with electric field gradients (14 atoms, 384 k-points): 44 s on 4 vCPUs (Intel Xeon).", "r²SCAN single point (14 atoms, 384 k-points): 67 s on 4 vCPUs (Intel Xeon).", "Together these used 13 vCPU-minutes."]}}